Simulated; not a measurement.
{"defect": "a vacancy of O", "place": "2.0 Å from the electrode's outer plane at interface 1", "stack": "monoclinic HfO₂(010) between TiN(001) electrodes with 3.7 more O per nm²", "series": ["A vacancy of O (3-fold in the interior), in a stack of monoclinic HfO₂(010) between TiN(001) electrodes with 3.7 more O per nm², by its depth", "A vacancy of O at the interface, for monoclinic HfO₂ between electrodes, by the electrode", "A vacancy of O (4-fold in the interior), in a stack of monoclinic HfO₂(010) between TiN(001) electrodes with 3.7 more O per nm², by its depth"], "model": "The clean cell has 296 atoms and an area of 107 Å², with sides of 10.6 and 10.7 Å. It repeats the electrode and the oxide with no vacuum, so it's a shorted capacitor with two interfaces, whose outer planes of metal are 21.8 Å apart. The electrode is 5 atomic planes of rock-salt TiN(001). It's strained by +2.5% and −3.0% in the plane, to fit the oxide, which has r²SCAN's lattice. The oxide has 4 O atoms beyond its formula for each interface. From interface 1 to 2, its planes of 8 cations have 12, 16, 16, 16, 16, 16, 16 and 12 O atoms before, between and after them. The learned potential PET-MAD annealed its faces from 2200 K, with springs that kept the electrode whole and the layers from mixing. r²SCAN took the lowest of 3 such stacks, tried 14 local disturbances on it (none of the last round lowered it by over 0.06 eV), and relaxed its atoms and period. It is one model, and a real interface has many structures. ", "method": "Plane-wave PAW DFT, with waves that fade out about a cutoff of 510 eV and end at 561, a shifted 2×2×1 k-mesh and 0.2 eV of Gaussian smearing, extrapolated to none. The meta-GGA r²SCAN relaxed all the atoms. The screened hybrid HSE06, the meta-GGA LAK and the GGA PBEsol are single points on its structures. Each functional's last run had a search for lower electronic states, and a free spin unless a note says otherwise. A hybrid gives the oxide the widest gap of these, and is the least suited to the metal. The learned potential PET-MAD relaxed 14 starts at this site. r²SCAN relaxed 2 of the resulting forms. Before r²SCAN's lowest form was chosen, another learned potential relaxed 64 distortions of the best so far, which gave no new form to try. The lattice is the clean stack's. Every formation energy includes r²SCAN's step to a 4×4×1 mesh, which is +0.01 eV. The oxide's band edges are its bulk's in the same functional, lined up by the potential at its inner atoms. The cell is neutral, so any charge on the defect comes from the electrodes, whose Fermi level sets it. Every value is for this cell's 9.4 × 10¹³ defects per cm², with no correction to a lone defect. Inside the oxide that density favours smaller charges, lowers a positive defect's levels and raises a negative one's. No value has vibrations or temperature.", "known_errors": "Against 10 measured barriers for electrons, in stacks with stoichiometric interfaces, HSE06 was 1.34 eV off on average (42% of their size), mostly too low. That failed our check, as it did no better between like cases than predicting no change. Against 8 measured barriers for electrons, in stacks with oxidised interfaces, HSE06 was 0.80 eV off on average (25% of their size), mostly too low. That failed our check, as it did no better between like cases than predicting no change. A defect's shift of the barrier had the measured sign in 9 of 9 cases in HSE06, as a median over sites, though 7 of those medians were under 0.1 eV. No formation energy or size of a shift was checked. Where this model's barriers differ from a real gate's, a defect inside the oxide can take another charge there, and its energy differs by about its charge times that. In r²SCAN, doubling the cell's area (at one k-point) lowered the formation energies of charged defects inside the oxide by 0.07 to 0.21 eV in HfO₂ (four cases, averaging 3.5% of their mean size) and by 0.4 to 0.5 eV in SiO₂ (three, 23%). It moved two in amorphous Al₂O₃ by −0.1 and +0.7 eV, the second of which had rebuilt the small cell's glass, and two at an interface by up to 0.06 eV. A harder search, from other random starts, agreed within 0.02 eV in 22 of 23 sampled cases, and lowered one O vacancy in a glass by 1.4 eV (23%). Both used only PET-MAD. Further starts from another learned potential lowered 5 of 50 cases by over 0.1 eV, by a median of 0.4 eV (19%) and up to 4.8, and the method says whether this case had those. No search annealed, so a lower form can still be missed, above all in a glass.", "notes": ["It's only metastable here: a relaxation in which the vacancy hopped or its surroundings rebonded gave a lower formation energy, of about 5.41 eV in r²SCAN.", "In r²SCAN the bonding also changed over 5 Å from the defect (O258–Hf278), which is particular to this model, and the bands' shifts include that dipole."], "conventions": "A formation energy exchanges atoms with O₂ molecules. Edges and peaks count from the Fermi level, and the near atoms' places from the defect, with z rising through the oxide from interface 1 to 2. The barrier runs from the Fermi level to the oxide's conduction edge. The bands' shift fades towards a far electrode because the two are shorted. The barrier's shift follows that of the bands back to the nearer interface, and a positive one raises the electrode's effective work function. A peak is one in the density of Kohn–Sham states on the oxide's atoms near the defect, between −5 and +2.8 eV, and isn't a charge transition level. An orbital of both spins that lay wholly on those atoms would count as two states. The energy of moving this site's O atom elsewhere is the vacancy's formation energy plus that of the O in its new place, in a separate cell with r²SCAN's structure, so the two don't interact. A negative scavenging energy means that the electrode's interior would take it. An O that is added at the interface often takes another's site and pushes that one along it or into the oxide, so its energy depends on this model's structure.", "the_site_in_the_clean_stack_in_r²SCAN": [{"atom": "O126", "bonds_angstrom": ["Ti 2.00", "Hf 2.12", "Hf 2.17"], "bader_charge": -1.35}], "formation_energy_eV": {"HSE06": 5.99, "LAK": 6.33, "r²SCAN": 6.06, "PBEsol": 5.4}, "scavenging_energies_eV": {"on an inner site of the electrode's N, which is pushed towards the interface or into it": {"HSE06": 7.01, "LAK": 7.6, "r²SCAN": 6.98, "PBEsol": 6.0}, "in a vacancy of N that the electrode already has": {"HSE06": 2.18, "LAK": 2.14, "r²SCAN": 1.71, "PBEsol": 1.34}}, "moving_its_O_to_the_nearer_interface_eV": {"HSE06": 3.83, "LAK": 4.05, "r²SCAN": 3.74, "PBEsol": 3.35}, "electron_barrier_of_the_clean_interface_eV": {"HSE06": 1.96, "LAK": 1.81, "r²SCAN": 1.71, "PBEsol": 1.47}, "shift_of_that_barrier_eV": {"HSE06": -0.33, "LAK": -0.34, "r²SCAN": -0.33, "PBEsol": -0.29}, "agreement_of_the_functionals": {"formation_energy": "the same sign in all, with a spread of 0.93 eV, or 16% of its mean size", "shift_of_the_barrier": "the same sign in all, with a spread of 0.05 eV, or 16% of its mean size"}, "relaxed_structure": {"r²SCAN": {"bonds_angstrom": {"Ti115": {"N83": 1.94, "N98": 2.05, "N117": 2.09, "N97": 2.1, "N116": 2.15}, "Hf131": {"O139": 1.9, "O121": 1.93, "O127": 2.07, "O147": 2.12, "O143": 2.31}, "Hf134": {"O150": 2.05, "O290": 2.11, "O138": 2.13, "O292": 2.14, "O144": 2.24, "O147": 2.25, "O122": 2.26}}, "distances_across_the_vacancy_angstrom": {"Hf131–Hf134": {"now": 3.71, "clean": 3.4}, "Ti115–Hf131": {"now": 3.93, "clean": 3.51}, "Ti115–Hf134": {"now": 4.13, "clean": 3.69}}, "broken_bonds_angstrom": {"O258–Hf278": 3.07}, "largest_move_of_a_host_atom_angstrom": {"within 5 Å": 0.32, "beyond": 0.34}, "near_atoms_angstrom": {"Ti115": [0.25, 0.2, -2.27], "Hf131": [0.56, -2.0, 0.97], "Hf134": [-1.94, 0.73, 1.2], "O292": [-1.01, 2.23, -0.01], "O147": [-0.65, -0.79, 2.23], "O122": [-2.43, -1.17, 0.08], "O289": [2.22, 1.58, 0.0], "N98": [-0.06, -1.82, -2.07], "O138": [-0.36, 1.66, 2.28], "N117": [-1.79, 0.61, -2.13], "Hf130": [0.78, 2.71, 0.93], "O121": [2.17, -2.19, -0.08], "O143": [2.0, -0.71, 2.24], "N97": [2.31, -0.21, -2.15], "Ti110": [-2.19, -1.44, -1.84], "N116": [0.59, 2.32, -2.14], "O127": [-0.42, -3.51, -0.05], "O290": [-3.61, 1.27, 0.03], "O139": [0.54, -3.37, 2.28], "O144": [-3.27, -0.59, 2.42], "N83": [0.25, 0.21, -4.21], "O150": [-2.98, 1.94, 2.49]}}}, "electrons": {"HSE06": {"oxide_edges_nearest_the_defect_in_the_clean_stack_eV": {"valence": -3.72, "conduction": 1.96}, "those_edges_as_the_layer_of_defects_shifts_them_eV": {"valence": -3.96, "conduction": 1.73}, "peaks_that_it_adds_in_that_gap": [{"eV": 0.71, "state": "empty", "states_on_the_near_atoms": 0.5, "mostly_on": ["Hf131", "Hf134", "O147"]}], "bader_electrons_gained_by_the_electrode": 0.99, "bader_charges": {"Ti115": 1.87, "Hf131": 2.67, "Hf134": 2.75}, "their_changes_from_the_clean_stack": {"Ti115": -0.21, "Hf131": -0.09, "Hf134": -0.05}, "spin_on_the_near_atoms_muB": 0.0, "shift_of_the_oxide's_bands_eV_by_distance_from_that_interface": {"5 Å": -0.23, "8 Å": -0.16, "11 Å": -0.06, "14 Å": 0.02, "18 Å": 0.09}}, "LAK": {"oxide_edges_nearest_the_defect_in_the_clean_stack_eV": {"valence": -2.99, "conduction": 1.81}, "those_edges_as_the_layer_of_defects_shifts_them_eV": {"valence": -3.24, "conduction": 1.57}, "peaks_that_it_adds_in_that_gap": [{"eV": 0.6, "state": "empty", "states_on_the_near_atoms": 0.5, "mostly_on": ["Hf131", "Hf134", "O147"]}], "bader_electrons_gained_by_the_electrode": 0.96, "bader_charges": {"Ti115": 1.89, "Hf131": 2.66, "Hf134": 2.75}, "their_changes_from_the_clean_stack": {"Ti115": -0.19, "Hf131": -0.1, "Hf134": -0.05}, "spin_on_the_near_atoms_muB": 0.0, "shift_of_the_oxide's_bands_eV_by_distance_from_that_interface": {"5 Å": -0.24, "8 Å": -0.18, "11 Å": -0.09, "14 Å": -0.01, "18 Å": 0.05}}, "r²SCAN": {"oxide_edges_nearest_the_defect_in_the_clean_stack_eV": {"valence": -2.87, "conduction": 1.71}, "those_edges_as_the_layer_of_defects_shifts_them_eV": {"valence": -3.12, "conduction": 1.47}, "peaks_that_it_adds_in_that_gap": [{"eV": 0.63, "state": "empty", "states_on_the_near_atoms": 0.5, "mostly_on": ["Hf131", "Hf134", "O147"]}], "bader_electrons_gained_by_the_electrode": 0.95, "bader_charges": {"Ti115": 1.83, "Hf131": 2.62, "Hf134": 2.7}, "their_changes_from_the_clean_stack": {"Ti115": -0.19, "Hf131": -0.09, "Hf134": -0.05}, "spin_on_the_near_atoms_muB": 0.0, "shift_of_the_oxide's_bands_eV_by_distance_from_that_interface": {"5 Å": -0.24, "8 Å": -0.18, "11 Å": -0.09, "14 Å": -0.01, "18 Å": 0.05}}, "PBEsol": {"oxide_edges_nearest_the_defect_in_the_clean_stack_eV": {"valence": -2.5, "conduction": 1.47}, "those_edges_as_the_layer_of_defects_shifts_them_eV": {"valence": -2.72, "conduction": 1.26}, "peaks_that_it_adds_in_that_gap": [{"eV": 0.63, "state": "empty", "states_on_the_near_atoms": 0.5, "mostly_on": ["Hf131", "Hf134", "O147"]}], "bader_electrons_gained_by_the_electrode": 0.89, "bader_charges": {"Ti115": 1.73, "Hf131": 2.51, "Hf134": 2.58}, "their_changes_from_the_clean_stack": {"Ti115": -0.18, "Hf131": -0.09, "Hf134": -0.05}, "spin_on_the_near_atoms_muB": 0.0, "shift_of_the_oxide's_bands_eV_by_distance_from_that_interface": {"5 Å": -0.21, "8 Å": -0.16, "11 Å": -0.08, "14 Å": -0.01, "18 Å": 0.05}}}, "run_times": ["search of the defect's forms with the learned potential PET-MAD, 5 runs (295 to 297 atoms): 111 to 661 s each on 16 vCPUs (AMD EPYC).", "relaxation with r²SCAN, 22 runs (295 to 297 atoms): 136 to 667 s each on 16 vCPUs (AMD EPYC).", "single point with r²SCAN, 12 runs (295 to 297 atoms): 256 to 1,162 s each on 32 vCPUs (AMD EPYC).", "relaxations with a learned potential, and not DFT, 5 runs (295 to 297 atoms): 9 to 17 s each on one shared H100.", "single point with HSE06, 2 runs (296 atoms): 221 to 417 s each on one H100.", "single point with HSE06, 4 runs (295 to 297 atoms): 215 to 423 s each on one H200.", "single point with LAK, 6 runs (295 to 297 atoms): 731 to 1,495 s each on 32 vCPUs (AMD EPYC).", "single point with PBEsol, 6 runs (295 to 297 atoms): 467 to 866 s each on 32 vCPUs (AMD EPYC).", "survey of an interstitial's places with the learned potential PET-MAD, 2 runs (297 atoms): 100 to 239 s each on 16 vCPUs (AMD EPYC)."]}